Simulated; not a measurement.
{"case": "Al in place of Ge or Si at the interface of PtSi(110) on Si₀.₅Ge₀.₅(111)", "method": "The results below are calculated by density functional theory, and not measured. Each follows the name of its functional. The learned potential PET-MAD relaxed 367 starting structures. From its lowest and displacements of the best, r²SCAN in our DFT code (PAW, 500 eV, Gaussian smearing of 0.1 eV) relaxed 23 to 0.02 eV/Å on a shifted 3×2 k-mesh, and gave the listed sites' values on 6×4. The slab has a dipole correction. Its two ends are held, at the distance that PET-MAD's relaxation or else the clean cell gave, unless r²SCAN's stress across it was over 0.3 GPa and so reset that. HSE06, also in our DFT code, ran on the whole cell at r²SCAN's structures. Its value is its difference from r²SCAN on 3×2, added to r²SCAN's. Taking that on 2×1 instead moves the energies and shifts that are given by up to 0.08 eV. For 2 of HSE06's sites our DFT code warned that a state with a gap or unpaired electrons might lie lower, which wasn't pursued. Band edges are the bulk crystal's in the same functional, placed in the cell by the potential at its atoms. For the lower density, only each region's lowest site, and any undistorted rival of a distorted one, were relaxed again by r²SCAN in a wider cell, with spin where they had it and values on 3×3. The meshes leave a change of under about 0.03 eV between the densities unresolved. A site has spin only where a moment is given. Nothing has spin–orbit coupling.", "check_against_measurements": "This method failed its check against measurements: r²SCAN missed 14 segregation and partition energies at silicides and germanides by 0.46 eV (root mean square), against 0.28 eV for guessing zero, though nearly all of those rest on one study each and about half weren't at equilibrium. Its shifts at the lowest site missed 22 measured changes in the effective barrier, mostly at unknown densities of dopant, by 0.26 eV, against 0.29 eV for guessing no change, and had the right sign for only 11 of the 15 that were 0.1 eV or more. No measurement tested the segregation energy from the semiconductor's interior, which site is lowest, the barriers themselves, or any value in HSE06 or at the lower density.", "numerical_checks": "In 24 cases at contacts, r²SCAN single points in VASP came within 0.08 eV of our DFT code's for one segregation energy each and any shift, and a finer k-mesh moved those by up to 0.04 eV. A longer search found no lower site for that energy but for a form of Se in Si that only a dense sheet can take. A slab thinner by a fifth moved four dopants' energies at one contact by up to 0.07 eV from the semiconductor's interior and 0.13 eV from the metal's.", "limits": "This is one ordered interface at 0 K, with one dopant atom in each cell. It has no steps, dislocations, vacancies, clusters or second phases, which can dominate a real sample, and nothing tests whether so much of the dopant would dissolve.", "interface": "Calculated figures here are r²SCAN's, unless another method is named. PtSi (MnP type, space group Pnma, with a = 5.61, b = 3.61 and c = 5.95 Å before straining) is laid with its (110) face on Si₀.₅Ge₀.₅(111), and its [0 0 1] direction along the semiconductor's [0 1 −1]. The semiconductor has r²SCAN's own lattice, and the contact is strained to fit it, by −1.0% along that direction and +1.8% across it. This orientation was picked because it fits a small cell, and needn't be the one in which a real film grows. The SiGe is an ordered stand-in for the random alloy, in which every atom has two Si and two Ge neighbours. The Si₀.₅Ge₀.₅ ends in a plane of 3 Ge and 3 Si. The next plane has 3 Si, and the one over it 2 Pt and 1 Si. At the interface, 3 Si lie off the contact's own sites, and are counted with it. The bonds from the semiconductor to the contact, up to 1.2 times the sum of the covalent radii, are 2 Ge–Si of 2.42 to 2.43 Å, 2 Si–Si of 2.32 to 2.33 Å, 1 Si–Pt of 2.40 Å and 1 Ge–Pt of 2.54 Å. The slab has 30 Å of the semiconductor under 16 Å of the contact. The contact's far face is held on the strained crystal's sites, and is bare. Hydrogen closes every bond of the semiconductor's far face. In r²SCAN the Fermi level lies in or close to the valence band, so carriers bend the bands, by 0.10 eV between a depth of 8 Å and where the barrier is read. The learned potential PET-MAD searched over where each crystal ends and how the two lie, with single atoms of Pt and Si added or removed, and r²SCAN relaxed 10 of its lowest structures. The lowest of those was taken. Short anneals with that potential then found no lower arrangement of the same atoms. The search may have missed a lower structure, and kept only abrupt ones, so any mixing or further reaction of the two crystals is left out. The structure wasn't compared with a measured one.", "definitions": "The segregation energy is that of the cell with Al on the lowest site found at the interface, less that with it on the lowest found in one side's interior, both in place of Ge or Si. It is negative where the dopant prefers the interface, which reaches from about 4.7 Å under the boundary to 3.7 Å over it. The boundary is the height at which Si₀.₅Ge₀.₅, below, meets PtSi. The energies in sites count from that lowest site at the interface. Every cell is neutral and has one dopant, so in an interior too the dopants form a sheet. Its carriers can pass to the other side, 1 to 2 nm away, so that reference isn't a bulk crystal's at a set Fermi level. The shift is the doped cell's barrier for electrons less the clean cell's, from the electrostatic potential at the deep atoms of each side, so that it includes any band bending in the first 1 to 2 nm. The barrier for holes changes by as much the other way. A barrier lies between the Fermi level and a band edge of bulk Si₀.₅Ge₀.₅, and is negative where the Fermi level is in that band. Al was also tried in place of Pt or as an interstitial, with DFT only where the potential put that near the lowest. Sites that replace different atoms are compared at the chemical potentials that the crystals Si, Ge and PtSi set.", "warnings": ["Some of these results are doubtful; see the notes after them."], "dopant_density_in_1e14_per_cm2": 1.25, "segregation_energy_eV": {"from the interior of Si₀.₅Ge₀.₅": {"r2SCAN": -1.59, "HSE06": -1.84}, "from the interior of PtSi": {"r2SCAN": 0.09, "HSE06": 0.05}}, "electron_barrier_shift_eV": {"r2SCAN": -0.01, "HSE06": -0.02}, "lowest_site_at_the_interface": {"relaxed_in": "r2SCAN", "place": "the fourth atomic layer of PtSi", "sort": "in place of Si", "height_over_the_boundary_A": 3.3, "neighbours": "5 Pt at 2.50 to 2.80 Å and 1 Si at 2.67 Å", "replaces_atom": 150}, "partition_energy_eV": {"inside PtSi less inside Si₀.₅Ge₀.₅": {"r2SCAN": -1.68, "HSE06": -1.89}}, "barriers_eV": {"r2SCAN": {"clean": {"for electrons": 0.67, "for holes": -0.08}, "doped": {"for electrons": 0.66, "for holes": -0.07}}, "HSE06": {"clean": {"for electrons": 0.99, "for holes": -0.07}, "doped": {"for electrons": 0.97, "for holes": -0.05}}}, "at_a_lower_density_in_r2SCAN": {"dopant_density_in_1e14_per_cm2": 0.63, "segregation_energy_eV": {"from the interior of Si₀.₅Ge₀.₅": -1.61, "from the interior of PtSi": 0.08}, "electron_barrier_shift_eV": -0.01, "neighbours_at_the_interface": "5 Pt at 2.52 to 2.79 Å and 1 Si at 2.68 Å"}, "sites": [{"relaxed_in": "r2SCAN", "place": "the interior of Si₀.₅Ge₀.₅", "sort": "in place of Ge", "height_over_the_boundary_A": -14.7, "neighbours": "2 Si at 2.43 Å and 2 Ge at 2.44 Å", "replaces_atom": 53, "counts_as_the_interface": false, "energy_eV": {"r2SCAN": 1.62}}, {"relaxed_in": "r2SCAN", "place": "the interior of Si₀.₅Ge₀.₅", "sort": "in place of Si", "height_over_the_boundary_A": -13.9, "neighbours": "2 Si at 2.43 to 2.44 Å and 2 Ge at 2.45 Å", "replaces_atom": 74, "counts_as_the_interface": false, "energy_eV": {"r2SCAN": 1.59, "HSE06": 1.84}}, {"relaxed_in": "r2SCAN", "place": "the sixth atomic layer of Si₀.₅Ge₀.₅", "sort": "in place of Si", "height_over_the_boundary_A": -8.3, "neighbours": "2 Si at 2.44 to 2.45 Å and 2 Ge at 2.45 Å", "replaces_atom": 59, "counts_as_the_interface": false, "energy_eV": {"r2SCAN": 1.57}}, {"relaxed_in": "r2SCAN", "place": "the third atomic layer of Si₀.₅Ge₀.₅", "sort": "in place of Si", "height_over_the_boundary_A": -4.1, "neighbours": "2 Ge at 2.46 to 2.47 Å and 2 Si at 2.47 to 2.48 Å", "replaces_atom": 106, "counts_as_the_interface": true, "energy_eV": {"r2SCAN": 1.46, "HSE06": 1.68}, "electron_barrier_shift_eV": {"r2SCAN": 0.0, "HSE06": -0.01}}, {"relaxed_in": "r2SCAN", "place": "the first atomic layer of Si₀.₅Ge₀.₅", "sort": "in place of Si", "height_over_the_boundary_A": -0.8, "neighbours": "1 Pt at 2.47 Å, 2 Ge at 2.50 Å and 1 Si at 2.50 Å", "replaces_atom": 110, "counts_as_the_interface": true, "energy_eV": {"r2SCAN": 1.26}, "electron_barrier_shift_eV": {"r2SCAN": 0.0}}, {"relaxed_in": "r2SCAN", "place": "the third atomic layer of PtSi", "sort": "in place of Si", "height_over_the_boundary_A": 1.8, "neighbours": "5 Pt at 2.46 to 2.73 Å", "replaces_atom": 130, "counts_as_the_interface": true, "energy_eV": {"r2SCAN": 0.03, "HSE06": 0.04}, "electron_barrier_shift_eV": {"r2SCAN": 0.0, "HSE06": -0.01}}, {"relaxed_in": "r2SCAN", "place": "the third atomic layer of PtSi", "sort": "in place of Si", "height_over_the_boundary_A": 2.1, "neighbours": "5 Pt at 2.49 to 2.68 Å", "replaces_atom": 139, "counts_as_the_interface": true, "energy_eV": {"r2SCAN": 0.4}, "electron_barrier_shift_eV": {"r2SCAN": 0.0}}, {"relaxed_in": "r2SCAN", "place": "the fourth atomic layer of PtSi", "sort": "in place of Si", "height_over_the_boundary_A": 3.3, "neighbours": "5 Pt at 2.50 to 2.80 Å and 1 Si at 2.67 Å", "replaces_atom": 150, "counts_as_the_interface": true, "energy_eV": {"r2SCAN": 0.0, "HSE06": 0.0}, "electron_barrier_shift_eV": {"r2SCAN": -0.01, "HSE06": -0.02}}, {"relaxed_in": "r2SCAN", "place": "the fourth atomic layer of PtSi", "sort": "in place of Si", "height_over_the_boundary_A": 3.4, "neighbours": "6 Pt at 2.45 to 2.72 Å", "replaces_atom": 138, "counts_as_the_interface": true, "energy_eV": {"r2SCAN": 0.22}, "electron_barrier_shift_eV": {"r2SCAN": -0.01}}, {"relaxed_in": "r2SCAN", "place": "the interior of PtSi", "sort": "in place of Si", "height_over_the_boundary_A": 8.0, "neighbours": "6 Pt at 2.48 to 2.74 Å", "replaces_atom": 188, "counts_as_the_interface": false, "energy_eV": {"r2SCAN": -0.09, "HSE06": -0.05}}, {"relaxed_in": "r2SCAN", "place": "the interior of PtSi", "sort": "in place of Si", "height_over_the_boundary_A": 8.5, "neighbours": "6 Pt at 2.50 to 2.67 Å", "replaces_atom": 167, "counts_as_the_interface": false, "energy_eV": {"r2SCAN": -0.08}}], "change_in_an_electrons_potential_energy": {"about": "In r²SCAN, with the dopant on that lowest site: the median over the other atoms in slices of 4 Å, against the deep atoms of Si₀.₅Ge₀.₅.", "height_over_the_boundary_A": [-30, -26, -22, -18, -14, -10, -6, -2, 2, 6, 10, 14, 16], "eV": [0.0, 0.0, 0.0, 0.0, 0.0, 0.0, -0.01, -0.02, -0.01, 0.02, 0.01, 0.0, 0.0]}, "structures": {"about": "Cartesian positions in Å, both relaxed in r²SCAN. The doped one has the lowest site at the interface, and began from PET-MAD's relaxed structure. Atoms count from 1.", "cell": [[0.0, 6.7959, 0.0], [-11.7709, 0.0, 0.0], [0.0, 0.0, 61.7475]], "boundary_z": 38.76, "held_atoms": [1, 2, 3, 4, 13, 14, 15, 16, 25, 26, 27, 28, 37, 38, 39, 40, 41, 42, 176, 177, 178, 179, 180, 181, 182, 206, 207, 208, 209, 210, 211, 212], "clean": ["Si -7.854 4.576 8.062", "Ge -5.893 3.409 8.769", "Ge -5.893 1.084 8.037", "Si -7.854 6.786 8.863", "Si -7.854 0.024 11.219", "Ge -5.892 5.671 11.993", "Ge -5.892 3.356 11.210", "Si -7.854 2.242 12.037", "Si -7.854 2.278 14.404", "Ge -5.892 1.140 15.196", "Ge -5.892 5.618 14.432", "Si -7.854 4.494 15.240", "Si -3.931 4.576 8.062", "Ge -1.969 3.409 8.769", "Ge -1.969 1.083 8.037", "Si -3.931 6.786 8.863", "Si -3.931 0.023 11.219", "Ge -1.969 5.671 11.993", "Ge -1.969 3.355 11.210", "Si -3.930 2.242 12.037", "Si -3.930 2.278 14.404", "Ge -1.968 1.140 15.195", "Ge -1.968 5.618 14.432", "Si -3.930 4.493 15.240", "Si -0.007 4.576 8.062", "Ge -9.816 3.409 8.769", "Ge -9.816 1.084 8.037", "Si -0.007 6.786 8.863", "Si -0.007 0.023 11.219", "Ge -9.816 5.671 11.993", "Ge -9.816 3.356 11.210", "Si -0.007 2.242 12.037", "Si -0.007 2.278 14.404", "Ge -9.816 1.140 15.196", "Ge -9.816 5.619 14.432", "Si -0.007 4.494 15.240", "H -7.854 4.641 6.569", "H -5.893 1.019 6.500", "H -3.931 4.641 6.569", "H -1.969 1.018 6.500", "H -0.007 4.641 6.569", "H -9.816 1.019 6.500", "Si -7.854 4.532 17.609", "Ge -5.892 3.398 18.405", "Ge -5.892 1.085 17.635", "Si -7.854 6.752 18.439", "Si -7.854 -0.005 20.809", "Ge -5.891 5.659 21.606", "Ge -5.892 3.343 20.844", "Si -7.854 2.213 21.645", "Si -7.854 2.254 24.016", "Ge -5.893 1.121 24.814", "Ge -5.891 5.604 24.044", "Si -7.854 4.477 24.842", "Si -7.853 4.523 27.211", "Ge -5.899 3.386 28.009", "Ge -5.894 1.068 27.252", "Si -7.849 6.736 28.068", "Si -7.845 -0.014 30.446", "Ge -5.898 5.631 31.263", "Ge -5.906 3.335 30.444", "Si -7.850 2.208 31.285", "Si -3.930 4.532 17.609", "Ge -1.968 3.398 18.405", "Ge -1.968 1.084 17.634", "Si -3.930 6.751 18.438", "Si -3.929 -0.006 20.808", "Ge -1.968 5.657 21.607", "Ge -1.968 3.342 20.843", "Si -3.930 2.211 21.644", "Si -3.929 2.250 24.014", "Ge -1.968 1.116 24.816", "Ge -1.967 5.600 24.045", "Si -3.930 4.470 24.843", "Si -3.931 4.507 27.212", "Ge -1.967 3.374 28.006", "Ge -1.969 1.056 27.255", "Si -3.938 6.723 28.051", "Si -3.944 6.757 30.421", "Ge -1.980 5.621 31.206", "Ge -1.966 3.311 30.440", "Si -3.949 2.193 31.212", "Si -0.006 4.532 17.608", "Ge -9.816 3.399 18.405", "Ge -9.816 1.085 17.635", "Si -0.007 6.751 18.438", "Si -0.007 -0.006 20.808", "Ge -9.816 5.660 21.607", "Ge -9.816 3.343 20.844", "Si -0.006 2.211 21.646", "Si -0.006 2.249 24.017", "Ge -9.814 1.121 24.821", "Ge -9.816 5.605 24.045", "Si -0.004 4.470 24.844", "Si -0.003 4.507 27.214", "Ge -9.806 3.387 28.016", "Ge -9.813 1.067 27.263", "Si -0.004 6.722 28.055", "Si -0.003 6.757 30.427", "Ge -9.801 5.650 31.246", "Ge -9.798 3.339 30.454", "Si -11.755 2.190 31.221", "Si -7.850 2.257 33.671", "Ge -5.890 1.097 34.445", "Ge -5.905 5.563 33.723", "Si -7.873 4.464 34.576", "Si -7.914 4.539 36.992", "Ge -5.956 3.350 37.745", "Ge -5.921 1.030 36.895", "Si -7.843 6.758 37.891", "Si -3.959 2.225 33.565", "Ge -1.970 1.114 34.252", "Ge -1.990 5.553 33.642", "Si -3.939 4.395 34.492", "Si -3.932 4.398 36.889", "Ge -1.902 3.322 37.628", "Ge -1.961 1.072 36.637", "Si -3.877 6.669 37.469", "Si -11.741 2.234 33.576", "Ge -9.799 1.128 34.488", "Ge -9.799 5.607 33.693", "Si -0.001 4.449 34.399", "Si -0.008 4.486 36.742", "Ge -9.905 3.436 37.810", "Ge -9.781 1.110 36.959", "Si -0.038 6.722 37.483", "Pt -7.755 0.448 40.244", "Pt -10.556 3.574 40.267", "Si -6.250 2.445 39.964", "Si -9.883 1.358 40.743", "Si -0.754 0.326 39.660", "Pt -11.280 6.346 41.619", "Pt -8.204 2.859 41.761", "Pt -7.699 5.222 43.199", "Pt -10.613 1.952 43.205", "Si -7.028 1.000 42.718", "Si -9.966 6.095 43.669", "Si -0.170 3.830 42.171", "Si -9.011 5.330 40.990", "Si -8.962 3.426 44.146", "Si -1.027 2.683 39.804", "Si -4.226 1.508 40.842", "Si -3.055 6.623 39.643", "Pt -5.420 6.186 41.921", "Pt -2.454 2.870 41.784", "Pt -1.792 5.309 43.193", "Pt -4.739 1.972 43.246", "Si -1.153 0.999 42.650", "Si -4.054 6.104 43.799", "Si -5.930 3.814 42.037", "Si -3.398 5.009 41.252", "Si -3.075 3.454 44.205", "Pt -11.274 4.296 44.752", "Pt -8.361 0.800 44.724", "Pt -7.684 3.235 46.229", "Pt -10.638 6.717 46.215", "Si -7.031 5.805 45.659", "Si -9.972 4.111 46.779", "Si -0.159 1.723 45.207", "Pt -11.282 2.304 47.784", "Pt -8.352 5.669 47.686", "Pt -7.688 1.251 49.242", "Pt -10.631 4.773 49.236", "Si -7.029 3.868 48.692", "Si -9.972 2.131 49.801", "Si -0.178 6.551 48.251", "Si -9.008 1.433 47.203", "Pt -11.297 0.341 50.817", "Pt -8.349 3.678 50.706", "Pt -7.732 6.082 52.184", "Pt -10.649 2.753 52.195", "Si -7.046 1.884 51.743", "Si -10.035 0.145 52.968", "Si -0.156 4.613 51.324", "Si -9.042 6.282 50.208", "Pt -11.305 5.133 53.736", "Pt -8.362 1.652 53.694", "Pt -7.699 4.046 55.206", "Pt -10.642 0.730 55.248", "Si -7.050 6.643 54.684", "Si -0.183 2.535 54.258", "Si -9.011 4.249 53.172", "Pt -5.366 4.285 44.810", "Pt -2.452 0.822 44.763", "Pt -1.763 3.233 46.230", "Pt -4.768 6.756 46.216", "Si -1.122 5.810 45.688", "Si -4.068 4.094 46.810", "Si -6.085 1.747 45.236", "Pt -5.401 2.305 47.809", "Pt -2.479 5.678 47.696", "Pt -1.798 1.253 49.238", "Pt -4.749 4.767 49.237", "Si -1.133 3.873 48.690", "Si -4.081 2.125 49.811", "Si -6.065 6.549 48.261", "Si -3.110 1.440 47.202", "Pt -5.411 0.345 50.816", "Pt -2.456 3.672 50.703", "Pt -1.849 6.078 52.180", "Pt -4.766 2.759 52.197", "Si -1.157 1.880 51.747", "Si -4.148 0.144 52.966", "Si -6.045 4.616 51.324", "Si -3.156 6.281 50.203", "Pt -5.419 5.133 53.736", "Pt -2.477 1.652 53.694", "Pt -1.814 4.046 55.206", "Pt -4.756 0.730 55.248", "Si -1.165 6.643 54.684", "Si -6.068 2.535 54.258", "Si -3.125 4.249 53.172"], "doped": ["Si -7.854 4.576 8.069", "Ge -5.893 3.409 8.775", "Ge -5.892 1.084 8.044", "Si -7.854 6.786 8.869", "Si -7.858 0.020 11.226", "Ge -5.897 5.667 12.000", "Ge -5.896 3.352 11.216", "Si -7.859 2.238 12.043", "Si -7.861 2.271 14.411", "Ge -5.900 1.133 15.202", "Ge -5.900 5.612 14.439", "Si -7.862 4.487 15.246", "Si -3.931 4.576 8.068", "Ge -1.969 3.409 8.775", "Ge -1.969 1.083 8.044", "Si -3.931 6.786 8.869", "Si -3.934 0.020 11.226", "Ge -1.973 5.667 12.000", "Ge -1.973 3.352 11.216", "Si -3.935 2.238 12.043", "Si -3.938 2.271 14.410", "Ge -1.976 1.133 15.201", "Ge -1.976 5.612 14.438", "Si -3.938 4.486 15.246", "Si -0.007 4.576 8.068", "Ge -9.816 3.409 8.775", "Ge -9.816 1.084 8.044", "Si -0.007 6.786 8.869", "Si -0.011 0.020 11.226", "Ge -9.820 5.667 12.000", "Ge -9.820 3.352 11.216", "Si -0.011 2.238 12.043", "Si -0.014 2.271 14.410", "Ge -9.824 1.133 15.202", "Ge -9.823 5.612 14.438", "Si -0.015 4.486 15.246", "H -7.854 4.641 6.575", "H -5.893 1.019 6.507", "H -3.931 4.641 6.575", "H -1.969 1.018 6.506", "H -0.007 4.641 6.575", "H -9.816 1.019 6.507", "Si -7.865 4.522 17.615", "Ge -5.904 3.388 18.412", "Ge -5.903 1.074 17.641", "Si -7.866 6.741 18.445", "Si -7.868 -0.018 20.815", "Ge -5.907 5.645 21.612", "Ge -5.907 3.329 20.850", "Si -7.870 2.199 21.652", "Si -7.873 2.237 24.023", "Ge -5.912 1.103 24.820", "Ge -5.910 5.587 24.050", "Si -7.873 4.459 24.849", "Si -7.876 4.501 27.217", "Ge -5.922 3.364 28.014", "Ge -5.916 1.047 27.259", "Si -7.872 6.714 28.074", "Si -7.872 -0.040 30.453", "Ge -5.924 5.603 31.267", "Ge -5.932 3.308 30.449", "Si -7.878 2.183 31.288", "Si -3.941 4.521 17.615", "Ge -1.980 3.388 18.411", "Ge -1.980 1.074 17.641", "Si -3.942 6.741 18.444", "Si -3.944 -0.020 20.814", "Ge -1.983 5.643 21.613", "Ge -1.983 3.328 20.850", "Si -3.945 2.197 21.650", "Si -3.948 2.233 24.021", "Ge -1.988 1.098 24.822", "Ge -1.986 5.583 24.051", "Si -3.950 4.452 24.849", "Si -3.953 4.487 27.218", "Ge -1.989 3.354 28.012", "Ge -1.992 1.036 27.262", "Si -3.960 6.701 28.058", "Si -3.970 6.733 30.429", "Ge -2.007 5.596 31.216", "Ge -1.991 3.288 30.445", "Si -3.973 2.170 31.217", "Si -0.018 4.522 17.615", "Ge -9.827 3.388 18.412", "Ge -9.827 1.075 17.642", "Si -0.019 6.741 18.444", "Si -0.022 -0.019 20.814", "Ge -9.831 5.646 21.613", "Ge -9.831 3.330 20.851", "Si -0.022 2.197 21.652", "Si -0.024 2.232 24.024", "Ge -9.833 1.103 24.828", "Ge -9.835 5.588 24.051", "Si -0.024 4.453 24.850", "Si -0.025 4.488 27.219", "Ge -9.830 3.367 28.022", "Ge -9.836 1.046 27.270", "Si -0.028 6.701 28.063", "Si -0.030 6.734 30.435", "Ge -9.829 5.625 31.252", "Ge -9.826 3.315 30.460", "Si -11.783 2.167 31.229", "Si -7.881 2.225 33.673", "Ge -5.916 1.067 34.434", "Ge -5.934 5.532 33.727", "Si -7.906 4.431 34.577", "Si -7.951 4.500 36.994", "Ge -5.994 3.309 37.738", "Ge -5.957 0.994 36.876", "Si -7.873 6.721 37.881", "Si -3.984 2.201 33.570", "Ge -1.999 1.088 34.265", "Ge -2.020 5.528 33.653", "Si -3.969 4.369 34.506", "Si -3.966 4.371 36.906", "Ge -1.939 3.292 37.644", "Ge -1.999 1.043 36.651", "Si -3.918 6.645 37.487", "Si -11.771 2.208 33.585", "Ge -9.832 1.101 34.496", "Ge -9.830 5.580 33.701", "Si -0.032 4.423 34.411", "Si -0.049 4.460 36.756", "Ge -9.947 3.400 37.813", "Ge -9.821 1.070 36.967", "Si -0.082 6.693 37.509", "Pt -7.776 0.383 40.225", "Pt -10.549 3.525 40.280", "Si -6.331 2.344 39.921", "Si -9.874 1.306 40.745", "Si -0.791 0.320 39.690", "Pt -11.316 6.327 41.652", "Pt -8.143 2.875 41.669", "Pt -7.717 5.232 43.193", "Pt -10.589 2.014 43.115", "Si -7.007 1.065 42.714", "Si -9.970 6.096 43.678", "Si -0.194 3.879 42.152", "Si -9.017 5.297 41.013", "Si -8.944 3.435 44.135", "Si -1.043 2.677 39.817", "Si -4.275 1.565 40.873", "Si -3.110 6.657 39.669", "Pt -5.424 6.274 41.900", "Pt -2.471 2.890 41.799", "Pt -1.818 5.305 43.228", "Pt -4.696 1.908 43.342", "Si -1.158 1.020 42.661", "Si -4.078 6.104 43.792", "Al -5.825 3.809 42.092", "Si -3.437 5.027 41.269", "Si -3.095 3.457 44.236", "Pt -11.273 4.279 44.770", "Pt -8.368 0.844 44.682", "Pt -7.693 3.243 46.252", "Pt -10.627 6.737 46.179", "Si -7.043 5.835 45.631", "Si -9.973 4.111 46.788", "Si -0.133 1.745 45.165", "Pt -11.280 2.298 47.800", "Pt -8.350 5.687 47.670", "Pt -7.683 1.245 49.250", "Pt -10.631 4.785 49.224", "Si -7.030 3.880 48.689", "Si -9.968 2.129 49.806", "Si -0.170 6.564 48.233", "Si -9.011 1.436 47.207", "Pt -11.292 0.338 50.826", "Pt -8.349 3.685 50.699", "Pt -7.730 6.082 52.185", "Pt -10.649 2.758 52.193", "Si -7.046 1.885 51.740", "Si -10.033 0.144 52.972", "Si -0.154 4.617 51.319", "Si -9.040 6.280 50.209", "Pt -11.305 5.133 53.736", "Pt -8.362 1.652 53.694", "Pt -7.699 4.046 55.206", "Pt -10.642 0.730 55.248", "Si -7.050 6.643 54.684", "Si -0.183 2.535 54.258", "Si -9.011 4.249 53.172", "Pt -5.388 4.299 44.812", "Pt -2.420 0.806 44.784", "Pt -1.762 3.218 46.237", "Pt -4.768 6.755 46.224", "Si -1.109 5.800 45.704", "Si -4.062 4.100 46.812", "Si -6.097 1.757 45.266", "Pt -5.403 2.313 47.811", "Pt -2.473 5.672 47.705", "Pt -1.793 1.257 49.242", "Pt -4.748 4.762 49.249", "Si -1.132 3.871 48.696", "Si -4.078 2.124 49.811", "Si -6.061 6.546 48.262", "Si -3.109 1.436 47.210", "Pt -5.409 0.343 50.815", "Pt -2.454 3.670 50.714", "Pt -1.849 6.079 52.181", "Pt -4.767 2.758 52.199", "Si -1.155 1.876 51.751", "Si -4.148 0.144 52.966", "Si -6.046 4.614 51.327", "Si -3.151 6.284 50.201", "Pt -5.419 5.133 53.736", "Pt -2.477 1.652 53.694", "Pt -1.814 4.046 55.206", "Pt -4.756 0.730 55.248", "Si -1.165 6.643 54.684", "Si -6.068 2.535 54.258", "Si -3.125 4.249 53.172"]}, "notes_on_the_results": {"warnings": ["In r²SCAN the Fermi level of the clean and doped cells lies at or past a band edge of Si₀.₅Ge₀.₅. Carriers then limit the shift, which depends on the method's gap and the slab's thickness.", "In HSE06 the Fermi level of the clean and doped cells lies at or past a band edge of Si₀.₅Ge₀.₅. Carriers then limit the shift, which depends on the method's gap and the slab's thickness."]}, "run_times": ["r²SCAN relaxation in our DFT code, 24 runs (212 to 213 atoms): 402 to 865 s each on 16 vCPUs (AMD EPYC, Intel Xeon).", "search of the dopant's sites with the learned potential PET-MAD (212 atoms): 1,049 s on 16 vCPUs (AMD EPYC).", "r²SCAN single point in our DFT code, 17 runs (2 to 212 atoms): 5 to 584 s each on 16 vCPUs (AMD EPYC).", "r²SCAN single point in our DFT code, 14 runs (212 atoms): 324 to 508 s each on 32 vCPUs (AMD EPYC).", "run in our DFT code that needed a larger machine, 2 runs (212 atoms): 551 to 609 s each on 16 vCPUs (AMD EPYC).", "HSE06 single point in our DFT code, 6 runs (212 atoms): 392 to 753 s each on 60 vCPUs (AMD EPYC, Intel Xeon).", "HSE06 single point in our DFT code, 6 runs (212 atoms): 141 to 199 s each on 32 vCPUs (AMD EPYC).", "r²SCAN relaxation in our DFT code, 4 runs (424 atoms): 510 to 740 s each on 32 vCPUs (AMD EPYC).", "r²SCAN single point in our DFT code, 4 runs (424 atoms): 284 to 647 s each on 60 vCPUs (AMD EPYC, Intel Xeon).", "r²SCAN band edges of a bulk crystal in our DFT code, 2 runs (4 atoms): 8 to 9 s each on 16 vCPUs (AMD EPYC).", "HSE06 band edges of a bulk crystal in our DFT code (4 atoms): 20 s on 16 vCPUs (AMD EPYC)."]}